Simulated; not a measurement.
{"formula": "Ti6Rh7Al16", "space_group": "Fm-3m", "property": "electron–phonon coupling and superconductivity", "method": {"name": "An attempt at harmonic phonons and their coupling to the electrons by linear response in r²SCAN, without spin–orbit coupling", "program": "dft", "known_error": "In our tests, several metals that have been made had an imaginary phonon in PBEsol, and of the 48 that didn't, three had one in r²SCAN."}, "notes": ["The run wasn't on the structure given, but on the one to which it relaxes again in r²SCAN without moments."], "caution": "The crystal's structure or ground state is in some doubt; see the notes after the results.", "structure": {"cell": {"a": 12.044}, "sites": [["Ti", "24e", 0.321, 0, 0], ["Rh", "4a", 0, 0, 0], ["Rh", "24d", 0, 0.25, 0.25], ["Al", "32f", 0.1199, 0.1199, 0.1199], ["Al", "32f", 0.341, 0.341, 0.341]], "relaxed_in": "r²SCAN", "starting_structure": "a calculated one from the Materials Project"}, "values": {"electron_phonon_coupling_lambda": null, "superconducting_temperature_K": null}, "ground_state": {"method": "r²SCAN", "program": "dft", "energy_above_hull_meV_per_atom": 19, "magnetic_order": "ferromagnetic", "kind_of_order_is_decided_in_this_method": false}, "notes_on_the_results": {"notes": ["No value is given. The ground state has moments, which a run in PBEsol didn't keep, and this calculation is of the crystal without them.", "In r²SCAN it has an imaginary harmonic phonon, of 8.0i meV at q = (1, 0, 0) in the reciprocal axes of the cell that is given. The crystal may distort, or be held by its atoms' own motion, or the functional may be wrong. In that phonon, Ti has 87% of the atoms' mean square displacement. Of the mean square motion between Ti and its nearest neighbours (Al), nearly all is across the bonds.", "The remaining notes are on the crystal's structure and ground state.", "The magnetic order is undecided, since the lowest states are too close to rank with confidence. DFT often gives a metal weak moments that the real one lacks, so this one's may not be real."]}, "run_times": {"this_property": ["r²SCAN single point (29 atoms, 3×3×3 k-mesh): 17 s on 4 vCPUs (Intel Xeon).", "r²SCAN single point (29 atoms, 6×6×6 k-mesh): 14 s on 16 vCPUs (Intel Xeon).", "r²SCAN relaxation (29 atoms, 5×5×5 k-mesh, 2 steps): 10 s on 16 vCPUs (Intel Xeon).", "r²SCAN DFPT electron–phonon coupling with its ground state, Boltzmann resistivity and Eliashberg equations, stopped early after an imaginary phonon (29 atoms, 108 k-points, 4-point q-mesh): 5.1 min on 60 vCPUs (Intel Xeon).", "Together these used 5.2 vCPU-hours."]}}